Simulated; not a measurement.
{"formula": "LiAg2In", "space_group": "Fm-3m", "property": "optical response and colour of a metal", "method": {"name": "r²SCAN", "program": "dft", "known_error": "In our tests on 21 metals, its reflectance near 633 nm missed the measured one by 4 percentage points in the median, but by 19 to 28 in copper, TiN and AuAl₂, and in an earlier test by 38 in VN."}, "notes": ["The spectrum is that of independent particles, without local fields or spin–orbit coupling. The free electrons' damping isn't calculated, but taken as 0.1 eV. The transitions between bands are smeared by 0.1 eV, and their lifetimes, which would smooth peaks and dips, are left out.", "A reflectance is a flat surface's at normal incidence, and the colour is that of its mirror reflection in daylight. They and ε are means over polarisations. The film is free-standing and has that mean ε, and the sunlight is AM1.5G. The sphere is far smaller than the wavelength, and a value for a range is a mean over photon energy. The dip is the lowest clear local minimum from 390 to 750 nm, and its place is only rough.", "r²SCAN puts the filled d bands of Ag too high, so any transitions from them begin too low, in a true metal by some tenths of an eV.", "The lowest plasmon is taken as the first energy at which ε₁ rises through zero with an ε₂ under 2, or under 5 if that zero is sharp. The strongest peak of energy loss can lie far higher."], "structure": {"cell": {"a": 6.571}, "sites": [["Li", "4a", 0, 0, 0], ["Ag", "8c", 0.25, 0.25, 0.25], ["In", "4b", 0.5, 0.5, 0.5]], "relaxed_in": "r²SCAN", "starting_structure": "a measured one from the Crystallography Open Database"}, "values": {"unscreened_plasma_energy_of_free_electrons_eV": 8.33, "lowest_plasmon_eV": 2.63, "interband_onset_eV": null, "width_of_clear_window_above_plasmon_eV": 0.0, "reflectance_percent": {"450 nm": 32, "550 nm": 74, "633 nm": 91, "650 nm": 92}, "permittivity_at_633_nm": {"ε1": -13, "ε2": 2.3}, "dip_in_reflectance": {"wavelength_nm": 460, "reflectance_percent": 29}, "interband_ε2": {"0.5 eV": 17, "0.75 eV": 26, "1 eV": 13, "1.25 eV": 5.2, "1.5 eV": 2.8, "2 eV": 1.5, "3 eV": 14, "5 eV": 4.4}, "plasmonic_quality_−ε1/ε2_at_633_nm": 5.4, "colour_CIELAB": {"L*": 88, "a*": 4, "b*": 38, "C*": 38}, "sunlight_absorbed_by_an_opaque_piece_percent": 19, "daylight_through_a_10_nm_film_percent": 62, "absorption_of_a_small_sphere_in_water_um2_per_um3": {"400 to 700 nm": 30, "700 to 1350 nm": 0.96}, "mean_interband_ε2_from_800_to_2500_nm": 13}, "ground_state": {"method": "r²SCAN", "program": "dft", "energy_above_hull_meV_per_atom": 0, "magnetic_order": "none"}, "notes_on_the_results": {"notes": ["With the transitions between bands, the lowest plasmon lies at 2.63 eV, where the mean ε₁ rises through zero and ε₂, with the free electrons' part, is 4.8. With such a loss a zero counts only if its width is under a fifth of its energy, and this one's width is 0.49 eV.", "Up to 8 eV, the mean ε₂ of the transitions between bands has local peaks of 27 at 0.8 eV, 14 at 3.1 eV and 4.8 at 4.8 eV. It is already over 1 at 0.3 eV, the lowest energy that is looked at, so no onset is given. It is over 1 at the plasmon, so no clear window, in which it would stay under 1, opens there.", "Between 0.5 and 5 eV, a small sphere of it in water absorbs with its most prominent peak at 2.41 eV, where its cross-section for each volume is 73 μm² per μm³ and ε is −3.7 + 3.5i. By 5 eV that cross-section has risen further, to 114. The sphere's plasmon needs ε₁ near −3.5 and a small ε₂."]}, "run_times": {"this_property": ["r²SCAN single point with independent-particle optics (4 atoms, 1,024 k-points, 22 empty bands): 66 s on 4 vCPUs (AMD EPYC)."]}}